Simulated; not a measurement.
{"formula": "ZrAuSb2", "space_group": "Amm2", "property": "Mössbauer parameters", "of": {"nucleus": "121Sb"}, "method": {"name": "r²SCAN", "program": "dft", "known_error": "In our tests its isomer shifts missed 16 measured ones by 0.5 mm/s on average, and its quadrupole couplings missed 83 measured ones of various elements, three of them Sb's, by 10% in the median."}, "notes": ["The parameters are for atoms at rest. Velocities are for the γ ray of 37.13 keV. The coupling is eQVzz, for the ground level's tabulated quadrupole moment Q of −543 mb (Stone, IAEA, INDC(NDS)-0833, 2021). A site's number counts its element's sites in the structure's order.", "The isomer shift is against InSb, from the density at the nucleus by a straight line that is fitted to the measured shifts of 16 sites. In our tests that line put InSb itself at +0.47 mm/s, and not at zero. How well it ranks similar crystals hasn't been tested.", "Spin–orbit coupling is left out, which can move the gradients at and beside Au and Sb. In our tests it moved some heavy elements' by next to nothing, and Bi's in Bi₂Se₃ by over half."], "structure": {"cell": {"a": 4.25, "b": 3.907, "c": 11.104}, "sites": [["Zr", "2a", 0, 0, 0], ["Au", "2b", 0.5, 0, 0.1804], ["Sb", "2a", 0, 0, 0.7161], ["Sb", "2b", 0.5, 0, 0.4307]], "relaxed_in": "r²SCAN", "starting_structure": "a calculated one from the Alexandria database"}, "values": {"sites": {"Sb1": {"isomer_shift_mm_per_s": -1.0, "quadrupole_coupling_mm_per_s": 12.77, "Vzz_1e21_V_per_m2": -29.1, "asymmetry": 0.6, "Vzz_axis": "along c (towards a neighbouring Zr)"}, "Sb2": {"isomer_shift_mm_per_s": -0.12, "quadrupole_coupling_mm_per_s": -14.98, "Vzz_1e21_V_per_m2": 34.2, "asymmetry": 0.31, "Vzz_axis": "along c (towards a neighbouring Au)"}}, "mean_isomer_shift_mm_per_s": -0.56}, "ground_state": {"method": "r²SCAN", "program": "dft", "energy_above_hull_meV_per_atom": 53, "magnetic_order": "none"}, "notes_on_the_results": {"notes": ["By Löwdin's projections, Sb1's valence shell holds 1.74 s and 3.51 p electrons, of which the p orbital along the axis of Vzz holds 1.30 electrons, and the two across it 1.11 each on average; Sb2's valence shell holds 1.65 s and 3.56 p electrons, of which the p orbital along the axis of Vzz holds 1.04 electrons, and the two across it 1.26 each on average. These counts move charge from anions to cations, so they compare only between sites with like neighbours, and to about 0.03 electron. In our tests such counts followed large changes of a gradient, but not always those of about 10%. In a few test crystals an s electron was worth about −19 mm/s of shift, and a p electron +1.", "The remaining notes are on the crystal's structure and ground state.", "The crystal's relaxation began in space group Cm with 4 atoms in the primitive cell, and ended within 0.03 Å of the higher symmetry of space group Amm2."]}, "run_times": {"this_property": ["r²SCAN single point with electric field gradients, 2 runs (4 atoms): 34 s (4,200 k-points) and 72 s (10,800 k-points) on 16 vCPUs (AMD EPYC).", "r²SCAN single point (4 atoms, 2,352 k-points): 24 s on 16 vCPUs (AMD EPYC).", "Together these used 35 vCPU-minutes."]}}